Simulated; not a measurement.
{"reaction": "[In(H₂O)₆]³⁺ + CN⁻ ⇌ [In(CN)(H₂O)₅]²⁺ + H₂O", "what": "Binding of CN⁻, to give In(III) with 1 × cyanide, at a net charge of +2", "ligand": {"name": "cyanide", "as_a_neutral_molecule": "HCN", "SMILES_without_its_movable_protons,_and_with_its_donors_numbered": "[C-:1]#[N:2]"}, "about": "An equilibrium in water at 25 °C and infinite dilution, of the sort that decides what wet etches, cleans and polishes dissolve and keep in solution. A complex here has one central atom, and is given in its lowest form found, with whatever number of bound waters that has. Ions and ligands are crossed to fill series, so many of these species would really precipitate, polymerise or react further, or form too slowly to be seen, and none of that is considered.", "series": ["Binding of CN⁻, to give M(III) with 1 × cyanide, at a net charge of +2", "Binding of L, with a charge of −1, to give In(III) with 1 × L, at a net charge of +2", "Binding of CN⁻, to give In(III) with n × cyanide, at a net charge of +3 − n"], "method": {"solvent": "There are two models of the water, both inside a continuum. The fuller one gives each solute 12 explicit outer waters, beyond any that are bound to its centre. The other has no outer waters. The continuum has no hydrogen bonds, and hydrates small or highly charged ions too weakly, so without outer waters a reaction that neutralises charge is often too favourable by many powers of ten.", "structures": "The learned potential OrbMol-v2, with a cheap continuum and corrections from DFT, searched the number of bound waters, the donors, the protons' places, the shape and the conformation. The lowest forms were then relaxed in B3LYP-D4 by PySCF, in C-PCM water with SMD's radii, with def2-SVP on H to F, def2-TZVP on heavier atoms (less the main groups' f functions), and diffuse functions on N, chalcogens and halogens. They were ranked by their free energy in ωB97M-V, the main method, less 8 kJ/mol for each bound water, which is our estimate of its gain from outer waters. The lowest was given outer waters, as were any close second and any likely form with one or two more bound waters, which may last only among outer ones. The lowest of those was then taken, by that method and the potential's vibrations, or by DFT's own where those were in doubt. It's used in every method. The model with no outer waters uses the form from which that cluster was begun, which needn't be its own lowest. Except under its clusters, a species is described below as it is with no outer waters.", "outer_waters": "The learned potential searched about 250 arrangements of the outer waters on that form, and B3LYP-D4 relaxed the whole of the likeliest cluster in which the solute keeps its protons and ligands. Its vibrations are from one-sided differences of DFT's forces, less the potential's estimate of their anharmonic error. A solute X has the chemical potential of X(H₂O)₁₂, less that of (H₂O)₁₂ at a twelfth of the liquid's concentration. One minimum so stands for the liquid's many arrangements. Bound waters may come off as it relaxes, which leaves more than 12 outer ones, and those further ones are subtracted at water's own chemical potential. The solute's conformation isn't searched again among the waters, so it may keep an inner hydrogen bond that they would really open. A free ligand, or an ion with only water's ligands, usually has the mean of two or three independent searches. Any CCSD(T) value with outer waters is ωB97M-V's, plus what CCSD(T) changes in the reaction without them, in which each proton is for this counted as H₃O⁺ less H₂O. There is none if a species has another form among the waters.", "free_energies": "All methods share the terms for nuclear motion: a rigid rotor with B3LYP-D4's unscaled harmonic vibrations, from differences of its forces, with Grimme's free-rotor entropy for modes under about 100 cm⁻¹. Small imaginary wavenumbers, which waters' nearly free turns often give, count as real. The terms include the spin's multiplicity and the symmetry number, which for a complex and its clusters is that of its donors on the nearest ideal polyhedron, halved if it's chiral and its ligand isn't. A linear complex has the whole molecule's, if that is larger. Other forms, conformers and orbital degeneracy aren't counted. Solutes are at 1 mol/L, and water is the pure liquid.", "energies": "Final energies are single points by PySCF, in the def2-TZVPD basis with density fitting, in SMD's continuum of water at 25 °C, with SMD18's radii for Br and I and at least 2 Å for each metal. Elements past Kr have def2's scalar-relativistic core potentials, and there is no other relativity, no spin–orbit coupling and no counterpoise correction. The second continuum is C-PCM, with 1.2 times the van der Waals radii (1.32 Å for H, and at least 2.4 Å for metals) and no surface tensions. The values in a vacuum are on the same structures. There most ions with two or more negative charges don't bind their last electrons, which only the basis holds in. CCSD(T) is a composite estimate of its basis limit in a vacuum, with ωB97M-V's solvation energy added: Hartree–Fock in quadruple zeta, MP2's correlation extrapolated from triple and quadruple zeta (both by PySCF), and Psi4's DLPNO-CCSD(T) less its local MP2 in triple zeta, with its normal cut-offs, but for a tight one on pairs and looser ones on triples. The bases are jun-cc-pV(n+d)Z for H, B to F and Al to Cl, cc-pwCVnZ for the d block, and aug-cc-pwCVnZ less its highest diffuse shell for the heavier p block, with core potentials from Cu on. The d block's outer cores and the heavier p block's d shells are correlated, and other cores are frozen. On 14 small reactions of ours, the local approximation was 0.014 eV (0.6% of their mean size) from canonical CCSD(T) on average, and at most 0.04 eV (3%), and bound every complex a little too weakly.", "water": "With outer waters, a water molecule's chemical potential is the step from (H₂O)₁₂ to (H₂O)₁₃, by the means of about 16 searches of each. Without them, it's that of one molecule in the continuum, at 55.34 mol/L.", "properties": "Charges, spins and Wiberg's bond orders are of ωB97M-V's orbitals in SMD, in intrinsic atomic orbitals that are built on the free atoms' Hartree–Fock orbitals. The frontier levels are that calculation's too, where the lowest empty one is often a diffuse state, and the dipole is about the centre of mass.", "tests": "Of 464 species that were searched again with twice the starts, 13 came out over 14 kJ/mol lower with outer waters, which is 2.5 powers of ten in a constant, and 13 as much higher. The largest fall was 25 kJ/mol. Of 925 searches of outer waters on ions that had several, 1 ended over 25 kJ/mol above their middle one, or the lower of two. Such a stray is left out, but wouldn't be noticed in a complex with a ligand, which nearly always has only one. In 189 reactions with no outer waters, ωB97M-V/def2-QZVPPD was 2.9 kJ/mol from the main method on average (4.2% of their free energies' mean size). In 189 reactions with no outer waters, ωB97M-V by Psi4 was 0.9 kJ/mol from the main method on average (1.3% of their free energies' mean size).", "runs": "The runs below include those on rival forms, whose warnings needn't apply to the forms that are used."}, "results": [{"model": "with 12 outer waters", "equation": "[In(H₂O)₆]³⁺ + CN⁻ ⇌ [In(CN)(H₂O)₅]²⁺ + H₂O", "known_error": "Against 553 binding constants that were measured, or follow from measured constants, ωB97M-V's values with 12 outer waters were 2.5 powers of ten off on average (50% of their mean size), with a mean error of +1.8. The other methods' average misses were: PBE0-D3(BJ) 3.3, r²SCAN-D4 2.9, CCSD(T) 2.5 (on 131). Between like-charged cases that differ only in the ion or the ligand, the 2741 changes were off by 67% of their measured mean size, and 92% of the 1754 of a power of ten or more had the right sign. Within one oxidation state, the 2708 changes were off by 67% of their measured mean size, and 92% of the 1736 of a power of ten or more had the right sign. The check of ωB97M-V, whose marks were 2 powers of ten, 50% and 85%, was missed. For the 270 with a ligand that we class, like this one, as binding by one donor, the mean error was +0.3, with a standard deviation of 1.9. For the 51 with this case's charges, the mean error was +0.3, with a standard deviation of 2.1. For the 17 with this ion, the mean error was +0.4, with a standard deviation of 2.4. For the 3 with this ligand, the mean error was +0.3.", "scatter": "Independent searches of one solute's outer waters scatter by about 6 kJ/mol, which here is a standard deviation of about 1.4 in the value.", "log₁₀ K of binding": {"ωB97M-V": 8.6, "PBE0-D3(BJ)": 8.8, "r²SCAN-D4": 8.3, "CCSD(T)": 10.4}, "agreement": "The 4 methods agree in sign, and span 2.1, or 24% of ωB97M-V's value. They share the structures and the model of the water, whose errors aren't in that spread."}, {"model": "with no outer waters", "equation": "[In(H₂O)₆]³⁺ + CN⁻ ⇌ [In(CN)(H₂O)₅]²⁺ + H₂O", "known_error": "Against 553 binding constants that were measured, or follow from measured constants, ωB97M-V's values with no outer waters were 9.3 powers of ten off on average (185% of their mean size), with a mean error of +9.3. The other methods' average misses were: PBE0-D3(BJ) 10.0, r²SCAN-D4 10.1, LC-ωPBE-D3(BJ) 10.4, CCSD(T) 9.1 (on 188). Between like-charged cases that differ only in the ion or the ligand, the 2741 changes were off by 121% of their measured mean size, and 93% of the 1754 of a power of ten or more had the right sign. Within one oxidation state, the 2708 changes were off by 120% of their measured mean size, and 93% of the 1736 of a power of ten or more had the right sign. The check of ωB97M-V, whose marks were 2 powers of ten, 50% and 85%, was missed. For the 270 with a ligand that we class, like this one, as binding by one donor, the mean error was +6.9, with a standard deviation of 5.1. For the 51 with this case's charges, the mean error was +10.5, with a standard deviation of 5.4. For the 17 with this ion, the mean error was +11.2, with a standard deviation of 5.1. For the 3 with this ligand, the mean error was +0.2.", "log₁₀ K of binding": {"ωB97M-V": 15.3, "PBE0-D3(BJ)": 16.9, "r²SCAN-D4": 15.9, "LC-ωPBE-D3(BJ)": 16.6, "CCSD(T)": 17.1}, "agreement": "The 5 methods agree in sign, and span 1.8, or 12% of ωB97M-V's value. They share the structures and the model of the water, whose errors aren't in that spread.", "in_another_continuum": {"ωB97M-V in C-PCM": 18.5}}], "free_energy's_parts_kJ_per_mol": {"ωB97M-V energy in a vacuum": -1243.9, "ωB97M-V SMD solvation": 1150.6, "B3LYP-D4 nuclear motion, with spin and symmetry": 5.9, "total with no outer waters": -87.4, "ωB97M-V change to the model with outer waters": 38.2, "total with 12 outer waters": -49.3}, "species": [{"species": "[In(H₂O)₆]³⁺", "spin": "singlet", "coordination_number": 6, "shape": "octahedral", "bonds_to_the_centre": [{"donor": "H₂O", "B3LYP-D4_lengths_Å": [2.191, 2.192, 2.193, 2.193, 2.197, 2.199], "ωB97M-V_bond_orders": [0.33, 0.33, 0.33, 0.33, 0.33, 0.33]}], "ωB97M-V_charges_e": {"In": 1.79, "H₂O, on average": 0.2}, "most_positive_proton": {"on": "O", "ωB97M-V_charge_e": 0.451, "B3LYP-D4_bond_length_Å": 0.974}, "ωB97M-V_levels_eV": {"highest filled": -13.05, "lowest empty": -0.287}, "ωB97M-V_dipole_D": 6.04, "ωB97M-V_SMD_solvation_energy_kJ_per_mol": -1974.4, "CCSD_T1_diagnostic": 0.0109, "B3LYP-D4_zero_point_energy_kJ_per_mol": 389.9, "symmetry_number": 24, "searched": {"relaxations by the learned potential": 264, "constitutions ranked by DFT": 9, "forms that DFT began to relax": 6}, "other_forms": [{"form": "[In(H₂O)₇]³⁺", "spin": "singlet", "shape": "capped trigonal prismatic", "donors": {"H₂O": 7}, "free_energy_above_it_with_no_outer_waters_kJ_per_mol": {"ωB97M-V": 15.3, "PBE0-D3(BJ)": 21.7, "r²SCAN-D4": 11.4, "LC-ωPBE-D3(BJ)": 23.9}}, {"form": "[In(H₂O)₈]³⁺", "spin": "singlet", "shape": "square antiprismatic", "donors": {"H₂O": 8}, "free_energy_above_it_with_no_outer_waters_kJ_per_mol": {"ωB97M-V": 23.5, "PBE0-D3(BJ)": 35.5, "r²SCAN-D4": 18.6, "LC-ωPBE-D3(BJ)": 40.1}}], "forms_compared_with_outer_waters": {"about": "Each is from its own search, and as DFT left it. Their free energies are by ωB97M-V and the learned potential's vibrations, and are unsure by about 10 kJ/mol. ", "forms": [{"form": "[In(H₂O)₆]³⁺", "spin": "singlet", "shape": "octahedral", "donors": {"H₂O": 6}, "free_energy_kJ_per_mol": 0}, {"form": "[In(H₂O)₈]³⁺", "spin": "singlet", "shape": "dodecahedral", "donors": {"H₂O": 8}}]}, "its_clusters_with_outer_waters": [{"hydrogen_bonds_given_to_the_outer_waters": 12, "hydrogen_bonds_taken_from_them": 3, "ωB97M-V_charge_on_them_e": 0.91, "B3LYP-D4_bonds_to_the_centre_Å": {"H₂O": [2.196, 2.199, 2.2, 2.203, 2.204, 2.215]}, "ωB97M-V_chemical_potential_less_that_with_no_outer_waters_kJ_per_mol": -68.6}, {"hydrogen_bonds_given_to_the_outer_waters": 12, "hydrogen_bonds_taken_from_them": 2, "ωB97M-V_charge_on_them_e": 0.98, "B3LYP-D4_bonds_to_the_centre_Å": {"H₂O": [2.168, 2.185, 2.198, 2.198, 2.219, 2.233]}, "ωB97M-V_chemical_potential_less_that_with_no_outer_waters_kJ_per_mol": -74.7}]}, {"species": "CN⁻", "spin": "singlet", "ωB97M-V_most_negative_donor's_charge_e": -0.61, "ωB97M-V_levels_eV": {"highest filled": -9.935, "lowest empty": 2.224}, "ωB97M-V_dipole_D": 0.54, "ωB97M-V_SMD_solvation_energy_kJ_per_mol": -266.2, "CCSD_T1_diagnostic": 0.0174, "B3LYP-D4_zero_point_energy_kJ_per_mol": 12.9, "symmetry_number": 1, "searched": {"relaxations by the learned potential": 88, "constitutions ranked by DFT": 1, "forms that DFT began to relax": 4}, "its_clusters_with_outer_waters": [{"hydrogen_bonds_given_to_the_outer_waters": 0, "hydrogen_bonds_taken_from_them": 3, "ωB97M-V_charge_on_them_e": -0.23, "ωB97M-V_chemical_potential_less_that_with_no_outer_waters_kJ_per_mol": -8.0}, {"hydrogen_bonds_given_to_the_outer_waters": 0, "hydrogen_bonds_taken_from_them": 3, "ωB97M-V_charge_on_them_e": -0.22, "ωB97M-V_chemical_potential_less_that_with_no_outer_waters_kJ_per_mol": -2.8}, {"hydrogen_bonds_given_to_the_outer_waters": 0, "hydrogen_bonds_taken_from_them": 5, "ωB97M-V_charge_on_them_e": -0.25, "ωB97M-V_chemical_potential_less_that_with_no_outer_waters_kJ_per_mol": -12.7}]}, {"species": "[In(CN)(H₂O)₅]²⁺", "spin": "singlet", "coordination_number": 6, "shape": "octahedral", "opposite_each_other": ["C of CN and H₂O", "H₂O and H₂O", "H₂O and H₂O"], "bonds_to_the_centre": [{"donor": "C of CN", "B3LYP-D4_lengths_Å": [2.176], "ωB97M-V_bond_orders": [0.66]}, {"donor": "H₂O", "B3LYP-D4_lengths_Å": [2.229, 2.237, 2.237, 2.237, 2.239], "ωB97M-V_bond_orders": [0.3, 0.3, 0.3, 0.3, 0.29]}], "ωB97M-V_charges_e": {"In": 1.58, "CN": -0.5, "H₂O, on average": 0.18}, "most_positive_proton": {"on": "O", "ωB97M-V_charge_e": 0.445, "B3LYP-D4_bond_length_Å": 0.974}, "ωB97M-V_levels_eV": {"highest filled": -12.198, "lowest empty": 0.052}, "ωB97M-V_dipole_D": 17.38, "ωB97M-V_SMD_solvation_energy_kJ_per_mol": -1059.3, "CCSD_T1_diagnostic": 0.0123, "B3LYP-D4_zero_point_energy_kJ_per_mol": 344.1, "symmetry_number": 4, "searched": {"relaxations by the learned potential": 132, "constitutions ranked by DFT": 15, "forms that DFT began to relax": 6}, "other_forms": [{"form": "[In(CN)(H₂O)₆]²⁺", "spin": "singlet", "shape": "pentagonal bipyramidal", "donors": {"C of CN": 1, "H₂O": 6}, "free_energy_above_it_with_no_outer_waters_kJ_per_mol": {"ωB97M-V": 16.9, "PBE0-D3(BJ)": 22.1, "r²SCAN-D4": 14.4, "LC-ωPBE-D3(BJ)": 24.6}}], "B3LYP-D4_harmonic_wavenumbers_cm⁻¹": "50 61 67 72 90 95 101 104 122 128 132 145 152 194 269 277 287 300 350 353 374 381 451 461 466 486 494 631 636 647 669 699 1573 1574 1578 1582 1599 2295 3717 3721 3723 3724 3726 3790 3796 3796 3797 3799", "B3LYP-D4_atoms_Å": "In 0.000 0.000 0.000; C 0.535 0.720 1.982; N 0.824 1.097 3.044; O -2.095 -0.594 0.512; O 0.854 -2.047 0.294; O 1.871 0.683 -1.018; O -0.887 1.913 -0.751; O -0.474 -0.800 -2.026; H -2.230 -0.868 1.436; H -2.471 -1.304 -0.038; H 0.785 -2.383 1.205; H 0.498 -2.748 -0.279; H 2.162 0.127 -1.763; H 2.642 0.772 -0.431; H -1.839 1.877 -0.953; H -0.458 2.283 -1.543; H -0.820 -1.710 -2.040; H -1.115 -0.262 -2.523", "forms_compared_with_outer_waters": {"about": "Each is from its own search, and as DFT left it. Their free energies are by ωB97M-V and B3LYP-D4's vibrations, since the learned potential's were in doubt here.", "forms": [{"form": "[In(CN)(H₂O)₅]²⁺", "spin": "singlet", "shape": "octahedral", "donors": {"C of CN": 1, "H₂O": 5}, "free_energy_kJ_per_mol": 0}, {"form": "[In(CN)(H₂O)₆]²⁺", "spin": "singlet", "shape": "pentagonal bipyramidal", "donors": {"C of CN": 1, "H₂O": 6}, "free_energy_kJ_per_mol": 18}]}, "its_clusters_with_outer_waters": [{"hydrogen_bonds_given_to_the_outer_waters": 9, "hydrogen_bonds_taken_from_them": 2, "ωB97M-V_charge_on_them_e": 0.74, "B3LYP-D4_bonds_to_the_centre_Å": {"C of CN": [2.218], "H₂O": [2.189, 2.219, 2.234, 2.24, 2.242]}, "ωB97M-V_chemical_potential_less_that_with_no_outer_waters_kJ_per_mol": -50.3}], "the_first_cluster's_B3LYP-D4_atoms_Å": "In 0.000 0.000 0.000; C 0.086 1.200 1.864; N 0.091 1.741 2.896; O -1.990 -0.818 0.541; O 1.150 -1.642 1.000; O 1.956 0.768 -0.782; O -0.862 1.600 -1.219; O -0.017 -1.397 -1.744; H -1.948 -1.739 0.917; H -2.648 -0.836 -0.206; H 0.821 -1.825 1.930; H 1.019 -2.494 0.522; H 2.081 0.527 -1.748; H 2.722 0.405 -0.308; H -1.838 1.774 -1.078; H -0.712 1.543 -2.207; H -0.055 -2.335 -1.427; H -0.769 -1.267 -2.385; O 1.930 -0.001 -3.304; H 2.722 -0.253 -3.841; H 1.462 -0.823 -3.067; O -0.404 1.352 -3.830; H -0.403 2.155 -4.404; H 0.509 0.983 -3.827; O -1.936 -0.832 -3.536; H -1.486 0.003 -3.823; H -2.011 -1.395 -4.321; O 0.071 -3.735 -0.424; H 0.304 -4.641 -0.677; H -0.640 -3.794 0.258; O -1.680 -3.262 1.617; H -2.433 -3.740 1.995; H -1.090 -3.010 2.374; O -0.461 -0.209 5.036; H -1.393 -0.170 5.303; H -0.339 0.561 4.446; O -3.721 -0.660 -1.507; H -4.494 -1.238 -1.592; H -3.184 -0.773 -2.330; O 1.751 -4.060 4.747; H 1.455 -4.981 4.663; H 2.658 -4.066 4.403; O -3.468 1.971 -0.823; H -3.755 1.071 -1.104; H -3.874 2.582 -1.456; O 0.142 -2.308 3.368; H 0.715 -2.934 3.873; H -0.101 -1.579 3.990; O -0.413 3.602 -5.396; H -0.783 4.374 -4.940; H -0.948 3.516 -6.202; O 4.140 -0.555 -4.802; H 3.937 -0.977 -5.652; H 4.770 -1.158 -4.375"}], "run_times": ["a search by a learned potential (OrbMol-v2, with a cheap continuum), with single points by B3LYP-D4 in C-PCM water in PySCF, 3 runs (2 to 25 atoms): 18 to 179 s each on 8 vCPUs (AMD EPYC).", "relaxation of the likeliest forms by B3LYP-D4 in C-PCM water, in PySCF, 4 runs (18 to 25 atoms): 99 to 591 s each on 8 vCPUs (AMD EPYC, Intel Xeon).", "a search by a learned potential (OrbMol-v2, with a cheap continuum), with single points and forces by B3LYP-D4 in C-PCM water in PySCF, 2 runs (21 to 25 atoms): 303 to 411 s each on 8 vCPUs (AMD EPYC).", "relaxation of the likeliest forms by B3LYP-D4 in C-PCM water, in PySCF, 2 runs (2 to 3 atoms): 17 to 29 s each on 4 vCPUs (AMD EPYC).", "vibrations by B3LYP-D4 in C-PCM water, in PySCF, 2 runs (2 to 3 atoms): 5 to 7 s each on 4 vCPUs (AMD EPYC).", "def2-TZVPD single points in PySCF, in four functionals in SMD water, and in ωB97M-V also in C-PCM and a vacuum, 11 runs (2 to 25 atoms): 11 to 590 s each on 4 vCPUs (AMD EPYC, Intel Xeon).", "vibrations by B3LYP-D4 in C-PCM water, in PySCF, 6 runs (18 to 25 atoms): 238 to 566 s each on 16 vCPUs (AMD EPYC, Intel Xeon).", "a search of outer waters by a learned potential (OrbMol-v2, with a cheap continuum), 9 runs (38 to 61 atoms): 283 to 1,121 s each on 32 vCPUs (AMD EPYC, Intel Xeon).", "relaxation with outer waters by B3LYP-D4 in C-PCM water, in PySCF, 9 runs (38 to 61 atoms): 224 to 1,820 s each on 16 vCPUs (AMD EPYC, Intel Xeon).", "def2-TZVPD single points in PySCF, in three functionals in SMD water, 3 runs (54 to 55 atoms): 1,072 to 1,727 s each on 16 vCPUs (AMD EPYC).", "def2-TZVPD single points in PySCF, in three functionals in SMD water, 3 runs (57 to 61 atoms): 674 to 1,000 s each on 32 vCPUs (AMD EPYC, Intel Xeon).", "vibrations with outer waters by B3LYP-D4 in C-PCM water, in PySCF, 11 runs (38 to 57 atoms): 590 to 3,552 s each on 32 vCPUs (AMD EPYC, Intel Xeon).", "def2-TZVPD single points in PySCF, in three functionals in SMD water, 3 runs (38 atoms): 683 to 754 s each on 8 vCPUs (AMD EPYC)."]}